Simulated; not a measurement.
{"formula": "BaMg2AgSi", "space_group": "I4mm", "property": "orbital make-up of the electronic states", "method": {"name": "r²SCAN, with Löwdin's projections of the states", "program": "our DFT code", "known_error": "In our tests on 61 crystals, our DFT code and VASP agreed within 0.05 eV on a centre and 1 point on a share nine times in ten, but another choice of orbitals often changes a share by 10 to 60% of itself, and typically moves a centre by 0.1 eV, or by 0.3 for an early metal's d and 0.7 for a metal's p."}, "notes": ["Our DFT code projects the states on free atoms' orbitals, made orthogonal by Löwdin's method, and our own script averages over energy, so counts and shares are approximate.", "A shell's centre is the mean energy of the middle 80% of its filled states, over all its element's atoms, and its marks are the means around their 10% and 90% points. Its count includes its share of the bonds, so a formally empty shell has one too.", "Energies are from the Fermi level, and states are counted down to −12 eV, or −17 for Ba 5p and Si 3p. A shell may have gaps between its marks, so its centre is a mean and needn't be a level. Weight in a distant band can pull a mark far out, and the centre too.", "Densities of states are of both spins, and are converged to about 5%, except beside narrow peaks and in dips. Those at the Fermi level are averaged over about 0.1 eV, so beside a steep edge they take in its tail.", "The empty d shell of Ba is projected on for the shares, and not for the counts.", "The d shell of Ba is wide enough to take in part of the neighbours' states, so its weight at the Fermi level can be too high.", "These states are calculated without spin–orbit coupling, which would split Ba 5p."], "caution": "Some of these results are doubtful; see the notes after them.", "structure": {"cell": {"a": 4.575, "c": 12.062}, "sites": [["Ba", "2a", 0, 0, 0], ["Mg", "4b", 0, 0.5, 0.2378], ["Ag", "2a", 0, 0, 0.3869], ["Si", "2a", 0, 0, 0.6089]], "relaxed_in": "r²SCAN", "starting_structure": "a calculated one from the Open Quantum Materials Database"}, "values": {"filled_shells": {"Ba 5p": {"electrons_per_atom": 6.0, "centre_eV": -13.68, "lower_mark_eV": -13.8, "upper_mark_eV": -13.4}, "Ag 4d": {"electrons_per_atom": 9.9, "centre_eV": -5.08, "lower_mark_eV": -5.3, "upper_mark_eV": -4.8}, "Si 3p": {"electrons_per_atom": 4.2, "centre_eV": -1.82, "lower_mark_eV": -4.1, "upper_mark_eV": -0.6}}, "states_at_the_fermi_level_per_eV_per_atom": 0.41, "mean_states_per_eV_per_atom_in_ranges_from_the_fermi_level": {"−1.5 to 0 eV": 0.5, "−0.3 to 0 eV": 0.46, "0 to 0.3 eV": 0.4, "0 to 1.5 eV": 0.38}, "shares_at_the_fermi_level_percent": {"Ba 5d": 32, "Si 3p": 22, "Ag 4d": 2, "the rest": 44}, "states_at_the_fermi_level_per_eV_per_atom_of_its_element": {"Ba 5d": 0.67, "Ag 4d": 0.031, "Si 3p": 0.46}}, "ground_state": {"method": "r²SCAN", "program": "our DFT code", "energy_above_hull_meV_per_atom": 51, "magnetic_order": "none"}, "notes_on_the_results": {"notes": ["Within 1.5 eV of the Fermi level the density of states, per eV and atom and averaged over about 0.1 eV, is highest (0.74) at −1.30 eV. It stays above half of that from −2.03 to −0.78 eV, which reaches beyond those 1.5 eV. Within 1.5 eV of the Fermi level it is lowest (0.14) at −0.60 eV.", "The rest of the states lies in shells that aren't named, such as most elements' outer s, or in no orbital, as between the atoms. At the Fermi level it is so large that the named shells are a poor description. Most metals' empty p shells aren't projected on, so their neighbours' counts and shares take in part of that weight."]}, "run_times": {"this_property": ["Our DFT code, r²SCAN single point with density of states, 2 runs (5 atoms, 8×8×8 k-mesh, 15×15×15 k-mesh for the density of states): 38 to 40 s each on 4 vCPUs (AMD EPYC).", "Of these, the runs added for the analysis of the shells (methods run: r²SCAN) used 2.5 vCPU-minutes.", "Of these, the runs added for the analysis of the Fermi level (methods run: r²SCAN) used 2.7 vCPU-minutes.", "A calculation may also rest on runs that weren't added for it."]}}